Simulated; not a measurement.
{"material": "amorphous SiO₂/largely crystalline HfO₂ with an oxide layer of 75% Ce and 25% Dy", "family": "dipole layers between amorphous silica and largely crystalline hafnia", "design": {"dopant": "Ce", "codopant": "Dy", "share": 25}, "added_cations_1e14_per_cm2": {"Ce": 5.44, "Dy": 1.81}, "method": "Learned potentials made this structure. NEP89 quenched the two films, and PET-MAD relaxed them, and then, with every mass set to 25 u, melted the middle of the stack at 5000 K, held it at 3200 K for 4.5 ps, cooled it to 1400 K in 9 ps and then to 100 K, and relaxed it. r²SCAN in our DFT code at 500 eV (PAW, Γ point, dipole correction) then relaxed it for up to 12 steps, towards 0.12 eV/Å. Atoms tagged 0 stayed where the potentials put them, and those tagged 2 moved as one body. The undoped stacks' and crystalline oxides' values were calculated beforehand in our DFT code, with the same PAW files. A threshold shift is the vacuum step of a blank, which is the same stack with a layer of HfO₂, less this stack's. The learned potential is poor for open 4f shells, so it melted Y in place of Dy, and only the DFT relaxation tells the two apart. There Dy is trivalent, with its 4f electrons held in the core, so their levels are left out of the gap.", "check_against_measurements": "This method missed its check: for six elements, differences between mean shifts were 0.32 V off, where 0.25 was allowed and predicting no change gives 0.44. That supports a large change's direction, and not its size. The other quantities are unchecked. No measured shift was compared for Ce. Measured with Dy alone, in other stacks: about −0.25 V from a 1 nm cap, of which an unknown share reached the interface (Van Elshocht et al., Journal of Vacuum Science and Technology B 27, 209, 2009).", "limits": "There is no silicon channel, gate metal or fixed charge, and the layer was put at the interface by hand. The potentials have no explicit long-range electrostatics. PET-MAD's energies favour large dipoles more than r²SCAN's do, so it probably exaggerates differences between layers. The slab's free faces can set its gap. The melt's height is fixed by an assumed volume for each oxide, which the added thickness mostly repeats.", "note": "This is one small glass. Its step scatters from glass to glass by 0.6 to 1.2 V, depending on the layer, so only the mean of many is a prediction. A state's shares are as our DFT code divides it among the atoms, and another division would give other shares.", "caution": "Some of these results are doubtful; see the notes after them.", "zero_of_the_shifts": "The blank only adds HfO₂ to HfO₂, which should shift nothing, yet its vacuum step lies 0.26 ± 0.05 V from that of the stack with no layer, for an unknown cause. So the zero of these shifts is unsure by about that much, and those from the blank were mostly more negative than the measured ones.", "threshold_shift_of_all_cells_V": {"mean": -0.391, "standard_error": 0.057, "cells": 126, "mean_from_the_stack_with_no_layer": -0.13}, "r2SCAN": {"vacuum_step_hafnia_less_silica_eV": -1.394, "slab_gap_eV": 1.338, "highest_filled_state_shares": {"O": 0.94, "Si": 0.01, "Hf": 0.03, "Ce": 0.01, "Dy": 0.02}, "lowest_empty_state_shares": {"O": 0.04, "Si": 0.0, "Hf": 0.0, "Ce": 0.95, "Dy": 0.0}, "threshold_shift_V": -0.198, "largest_force_left_eV_per_angstrom": 0.357, "dopants": {"Ce": {"effective_coordination_number": 4.91, "oxygen_bond_angstrom": 2.232, "share_of_its_oxygens_on_Si": 0.48, "share_of_its_oxygens_on_Hf": 0.59}, "Dy": {"effective_coordination_number": 4.85, "oxygen_bond_angstrom": 2.251, "share_of_its_oxygens_on_Si": 0.6, "share_of_its_oxygens_on_Hf": 0.4}}, "Si_O_Si_bridges": 39, "oxygens_on_one_Si": 18, "O_O_bonds": 0}, "structure_from_the_learned_potentials": {"cell_angstrom": [10.5, 10.5, 29.0], "elements": "O O O Si O Si O Si O O O Si Si O Si O Si O O Si O O O Si Si O O O Si Si O Si O Si O Si O Si O Si O O Si O Si O O O O Si O O O O O O O O O O Si O Si O Si O O O O O Si O O O O O Hf O Hf Hf Hf Hf O O O O Hf O O Hf O O Hf O O Hf O O Hf O O O Hf O O O O Hf O Hf Hf O O O Hf O Hf O Hf O Hf O O Hf O O O O O O O O O O Hf Hf O Hf O Hf O O Hf O Ce O O O O O Ce O O O Ce O O O Dy O Ce Ce O Dy O Ce O", "tags": "00010110010111000001011011011100011010101001101101001010110000110101000111112111221121212222221222112111212122122211121211122221211211212212211211111111111111111111111", "positions_angstrom": [[5.747, 2.725, 7.416], [1.735, 3.892, 5.447], [0.318, 4.396, 7.594], [6.111, 3.272, 8.877], [6.294, 5.914, 7.276], [3.62, 4.021, 10.411], [2.281, 4.052, 9.482], [0.259, 4.372, 5.966], [9.318, 0.576, 5.186], [6.063, 3.378, 12.139], [5.131, 6.697, 5.18], [9.607, 9.613, 10.52], [0.912, 4.84, 9.082], [0.324, 5.488, 12.821], [8.843, 1.992, 5.846], [10.344, 5.91, 5.563], [7.461, 5.685, 8.378], [9.013, 8.357, 5.826], [1.593, 8.544, 7.55], [6.769, 8.015, 10.37], [6.5, 4.325, 5.225], [5.6, 8.868, 9.592], [8.093, 6.308, 14.335], [5.953, 2.95, 5.827], [1.492, 8.004, 9.078], [8.391, 5.204, 11.839], [3.918, 0.04, 8.413], [10.365, 4.563, 10.28], [5.879, 0.575, 13.728], [4.215, 8.945, 8.773], [9.634, 3.344, 5.356], [9.035, 6.769, 6.028], [1.346, 0.962, 8.218], [1.714, 7.264, 16.792], [5.696, 0.745, 12.105], [6.416, 5.857, 5.647], [0.276, 8.643, 9.911], [2.049, 9.017, 6.067], [6.26, 2.028, 9.89], [10.226, 0.905, 8.249], [4.942, 4.267, 9.435], [4.352, 7.884, 7.519], [3.193, 3.701, 6.175], [1.307, 6.414, 9.015], [7.854, 5.161, 15.448], [0.735, 9.336, 5.21], [2.964, 8.418, 9.722], [7.101, 6.587, 9.652], [9.304, 1.963, 7.415], [5.457, 2.135, 11.31], [8.743, 6.346, 7.6], [9.842, 10.011, 7.522], [2.617, 5.966, 16.254], [4.4, 3.028, 5.262], [8.131, 8.91, 10.344], [3.531, 5.275, 6.656], [3.889, 2.483, 10.976], [3.595, 5.063, 11.63], [7.236, 1.981, 5.511], [2.794, 10.474, 6.175], [9.833, 9.723, 5.922], [7.792, 6.409, 5.072], [9.875, 4.493, 11.874], [9.78, 2.98, 12.413], [3.943, 6.858, 6.283], [9.719, 0.594, 9.775], [7.516, 4.09, 8.695], [6.992, 3.988, 14.695], [2.828, 7.73, 5.469], [3.059, 2.506, 7.298], [2.815, 0.906, 7.527], [6.13, 7.566, 11.802], [6.831, 5.561, 16.688], [2.443, 3.1, 13.982], [9.112, 2.964, 20.253], [0.661, 6.834, 17.947], [0.5, 5.605, 23.497], [2.465, 2.955, 20.223], [0.464, 6.29, 19.811], [0.54, 2.239, 19.722], [2.252, 8.27, 22.393], [7.499, 5.606, 23.497], [5.212, 8.203, 16.37], [3.135, 10.268, 13.014], [7.501, 6.858, 21.914], [5.715, 9.519, 14.151], [9.25, 8.269, 22.396], [0.586, 2.181, 17.714], [7.498, 4.134, 22.11], [5.747, 3.018, 22.399], [0.499, 9.385, 22.11], [9.248, 4.458, 23.925], [7.501, 0.354, 23.503], [7.498, 1.608, 21.922], [5.894, 0.343, 16.723], [0.5, 0.353, 23.504], [5.754, 9.707, 23.925], [2.25, 4.456, 23.927], [3.892, 1.323, 19.816], [1.89, 0.585, 19.846], [7.502, 9.387, 22.106], [4.429, 4.129, 16.338], [7.427, 9.613, 15.926], [5.744, 2.203, 20.276], [5.745, 1.65, 23.876], [7.754, 8.332, 17.414], [2.248, 6.898, 23.865], [0.537, 9.623, 19.648], [5.75, 6.901, 23.867], [3.998, 5.606, 23.495], [7.607, 8.166, 19.337], [3.996, 4.133, 22.107], [9.248, 9.705, 23.928], [9.251, 1.648, 23.876], [4.162, 9.782, 17.068], [0.596, 9.521, 17.736], [0.317, 0.569, 16.591], [2.247, 1.646, 23.878], [4.914, 6.226, 16.243], [5.747, 4.46, 23.921], [2.675, 1.218, 14.296], [5.724, 7.851, 20.148], [2.504, 5.791, 19.77], [2.248, 3.016, 22.402], [0.499, 6.858, 21.912], [4.0, 6.858, 21.912], [2.252, 9.704, 23.923], [4.798, 1.553, 14.492], [9.252, 6.899, 23.869], [7.404, 2.628, 18.063], [0.482, 4.365, 19.113], [0.499, 1.606, 21.92], [9.516, 8.285, 20.233], [2.339, 7.462, 13.111], [9.248, 3.018, 22.401], [3.814, 7.402, 19.543], [3.997, 1.607, 21.92], [5.752, 8.27, 22.393], [9.701, 0.623, 19.675], [4.002, 0.353, 23.503], [4.004, 9.386, 22.109], [8.849, 6.036, 19.379], [7.612, 1.455, 19.766], [0.5, 4.133, 22.11], [8.84, 4.337, 18.235], [0.628, 0.879, 14.6], [8.811, 8.964, 14.517], [7.245, 10.084, 19.451], [7.358, 0.961, 14.257], [4.505, 5.978, 18.29], [10.1, 7.627, 13.786], [1.994, 8.205, 20.276], [4.033, 2.327, 18.098], [9.215, 4.659, 16.164], [4.055, 8.391, 12.882], [4.218, 9.968, 19.025], [4.731, 6.182, 14.166], [8.874, 0.394, 16.423], [9.38, 1.093, 13.331], [2.896, 8.121, 17.613], [2.949, 4.282, 18.198], [6.516, 5.34, 12.729], [2.698, 0.342, 16.162], [2.56, 5.178, 13.57], [9.85, 9.806, 12.101], [5.821, 2.594, 16.352], [0.901, 7.817, 15.499]]}, "structure_after_r2SCAN": {"cell_angstrom": [10.5, 10.5, 29.0], "elements": "O O O Si O Si O Si O O O Si Si O Si O Si O O Si O O O Si Si O O O Si Si O Si O Si O Si O Si O Si O O Si O Si O O O O Si O O O O O O O O O O Si O Si O Si O O O O O Si O O O O O Hf O Hf Hf Hf Hf O O O O Hf O O Hf O O Hf O O Hf O O Hf O O O Hf O O O O Hf O Hf Hf O O O Hf O Hf O Hf O Hf O O Hf O O O O O O O O O O Hf Hf O Hf O Hf O O Hf O Ce O O O O O Ce O O O Ce O O O Dy O Ce Ce O Dy O Ce O", "tags": "00010110010111000001011011011100011010101001101101001010110000110101000111112111221121212222221222112111212122122211121211122221211211212212211211111111111111111111111", "positions_angstrom": [[5.747, 2.725, 7.416], [1.735, 3.892, 5.447], [0.318, 4.396, 7.594], [6.129, 3.257, 8.861], [6.294, 5.914, 7.276], [3.653, 4.037, 10.393], [2.284, 4.121, 9.525], [0.259, 4.372, 5.966], [9.318, 0.576, 5.186], [6.089, 3.293, 12.018], [5.131, 6.697, 5.18], [9.601, 9.648, 10.46], [0.891, 4.849, 9.082], [0.199, 5.574, 12.713], [8.843, 1.992, 5.846], [10.344, 5.91, 5.563], [7.461, 5.685, 8.378], [9.013, 8.357, 5.826], [1.593, 8.544, 7.55], [6.785, 8.064, 10.306], [6.5, 4.325, 5.225], [5.587, 8.908, 9.569], [8.081, 6.5, 14.082], [5.953, 2.95, 5.827], [1.487, 8.007, 9.072], [8.279, 5.273, 11.713], [3.918, 0.04, 8.413], [10.308, 4.556, 10.232], [5.646, 0.579, 13.592], [4.216, 8.958, 8.734], [9.634, 3.344, 5.356], [9.035, 6.769, 6.028], [1.346, 0.962, 8.218], [1.672, 7.39, 16.303], [5.589, 0.626, 11.946], [6.416, 5.857, 5.647], [0.304, 8.685, 9.919], [2.049, 9.017, 6.067], [6.262, 1.961, 9.806], [10.226, 0.905, 8.249], [4.971, 4.266, 9.411], [4.352, 7.884, 7.519], [3.193, 3.701, 6.175], [1.269, 6.43, 9.021], [7.888, 5.296, 15.123], [0.735, 9.336, 5.21], [2.977, 8.416, 9.709], [7.052, 6.608, 9.625], [9.304, 1.963, 7.415], [5.44, 2.072, 11.209], [8.743, 6.346, 7.6], [9.842, 10.011, 7.522], [2.338, 5.936, 15.839], [4.4, 3.028, 5.262], [8.155, 8.927, 10.203], [3.531, 5.275, 6.656], [3.876, 2.469, 10.891], [3.793, 5.086, 11.608], [7.236, 1.981, 5.511], [2.794, 10.474, 6.175], [9.833, 9.723, 5.922], [7.792, 6.409, 5.072], [9.751, 4.541, 11.805], [9.608, 3.042, 12.366], [3.943, 6.858, 6.283], [9.713, 0.631, 9.766], [7.516, 4.09, 8.695], [6.959, 4.172, 14.399], [2.828, 7.73, 5.469], [3.059, 2.506, 7.298], [2.815, 0.906, 7.527], [6.185, 7.696, 11.756], [6.916, 5.727, 16.409], [2.354, 3.316, 13.531], [9.107, 3.164, 19.779], [0.652, 7.142, 17.531], [0.518, 5.839, 23.005], [2.485, 3.177, 19.73], [0.514, 6.518, 19.364], [0.564, 2.485, 19.253], [2.268, 8.504, 21.9], [7.516, 5.84, 23.005], [5.647, 8.382, 16.321], [2.854, 10.484, 12.377], [7.518, 7.092, 21.421], [4.967, 9.691, 14.09], [9.267, 8.503, 21.903], [1.039, 2.501, 17.288], [7.515, 4.368, 21.617], [5.764, 3.252, 21.907], [0.516, 9.618, 21.617], [9.265, 4.692, 23.432], [7.518, 0.588, 23.011], [7.515, 1.841, 21.429], [5.93, 0.588, 16.376], [0.517, 0.587, 23.011], [5.771, 9.94, 23.432], [2.267, 4.69, 23.435], [3.887, 1.491, 19.307], [1.909, 0.793, 19.48], [7.519, 9.621, 21.614], [4.429, 4.41, 15.896], [7.696, 9.922, 15.932], [5.751, 2.362, 19.767], [5.762, 1.884, 23.384], [8.23, 8.454, 17.131], [2.265, 7.132, 23.373], [0.597, 9.845, 19.129], [5.766, 7.135, 23.375], [4.015, 5.84, 23.003], [7.681, 8.348, 18.964], [4.013, 4.366, 21.615], [9.265, 9.939, 23.435], [9.268, 1.882, 23.384], [4.264, 9.908, 16.444], [0.849, 9.759, 17.233], [0.647, 0.884, 16.201], [2.264, 1.88, 23.386], [5.049, 6.503, 15.962], [5.764, 4.694, 23.429], [2.614, 1.427, 13.727], [5.728, 8.097, 19.687], [2.49, 5.978, 19.285], [2.264, 3.249, 21.91], [0.516, 7.091, 21.42], [4.017, 7.092, 21.42], [2.269, 9.938, 23.43], [4.692, 1.783, 14.134], [9.269, 7.133, 23.377], [7.412, 2.852, 17.621], [0.403, 4.603, 18.645], [0.516, 1.84, 21.428], [9.556, 8.589, 19.794], [2.265, 7.538, 12.617], [9.265, 3.252, 21.909], [3.852, 7.592, 19.072], [4.014, 1.841, 21.428], [5.769, 8.504, 21.901], [9.792, 0.89, 18.986], [4.019, 0.587, 23.01], [4.021, 9.62, 21.617], [8.835, 6.334, 19.056], [7.617, 1.664, 19.283], [0.517, 4.367, 21.618], [8.697, 4.648, 17.913], [0.659, 1.078, 14.197], [8.699, 9.138, 14.364], [7.307, 10.301, 18.837], [7.15, 0.84, 14.073], [4.511, 6.098, 17.895], [9.895, 7.73, 13.464], [2.034, 8.406, 19.759], [4.052, 2.562, 17.623], [9.22, 4.732, 15.827], [3.839, 8.646, 12.292], [4.128, 10.171, 18.404], [4.667, 6.433, 13.964], [9.134, 0.79, 15.975], [9.234, 1.141, 13.276], [3.058, 8.137, 16.864], [2.822, 4.434, 17.669], [6.292, 5.386, 12.456], [2.738, 0.564, 15.632], [2.501, 5.419, 13.51], [9.76, 9.824, 12.045], [5.732, 2.806, 15.985], [0.883, 7.934, 15.004]]}, "notes_on_the_results": {"known_limit": "Where our DFT code holds a lanthanide's 4f shell in the core, it uses pslibrary's PAW files with an added f projector. That projector was set by agreement with VASP, so a repeat in VASP isn't wholly independent. "}, "run_times": ["melt and quench of 2 cells with the learned potential PET-MAD, 64 runs (167 atoms): 2,269 to 6,037 s each on 4 vCPUs (AMD EPYC, Intel Xeon).", "r²SCAN relaxation in our DFT code, 127 runs (167 atoms): 453 to 4,989 s each on 16 vCPUs (AMD EPYC, Intel Xeon).", "HSE06 single point in our DFT code, 4 runs (167 atoms): 740 to 1,771 s each on 16 vCPUs (Intel Xeon).", "r²SCAN relaxation in our DFT code, with no result as it passed its time limit: 21,604 s on 16 vCPUs (Intel Xeon)."]}